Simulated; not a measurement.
{"formula": "CaW(PO4)2", "space_group": "C2/m", "property": "refractive index and optical absorption", "method": {"name": "r²SCAN+U by independent particles, moved to HSE06's gap, without excitons, local fields, phonons or spin–orbit coupling", "program": "dft", "known_error": "We have no test on magnets, and in our tests on 54 other crystals with direct gaps over 1.2 eV, it missed the refractive index measured below the gap by 3% on average."}, "notes": ["Those differ slightly, which adds to the error of any difference between the runs, and can by itself fail a check.", "In a magnet one shift for all transitions is crude, and those within an ion's own shell, which colour many such crystals, are missing. If p, d or f levels of W form a band edge, spin–orbit coupling mixes them, which can brighten a weak or forbidden transition, though not one that parity forbids.", "Spin–orbit coupling, which is left out, may change the gap and this spectrum.", "The onsets share the error of HSE06's gap. In our one test on a magnet of a 4d or 5d metal HSE06's gap was about 2 eV wider than the measured one, and in 44 magnetic insulators of 3d metals it missed by 0.7 eV on average.", "The remaining notes are on the crystal's structure and ground state.", "The gap in r²SCAN+U may be too narrow, but a U on Mo or W can also open a gap in a crystal that is really a metal.", "The magnetic orders were compared without spin–orbit coupling, which is strong on W, and can change which is lowest.", "r²SCAN+U can choose the wrong magnetic order, or give one to a crystal that really has none."], "caution": "Some of these results are doubtful; see the notes after them.", "structure": {"cell": {"a": 7.986, "b": 5.323, "c": 7.121, "beta": 91.7}, "sites": [["Ca", "2a", 0, 0, 0], ["W", "2c", 0, 0, 0.5], ["P", "4i", 0.3624, 0, 0.731], ["O", "4i", 0.2431, 0, 0.5558], ["O", "4i", 0.2803, 0, 0.917], ["O", "8j", 0.0273, 0.2601, 0.2859]], "relaxed_in": "r²SCAN+U (U = 3 eV on W)", "starting_structure": "a guess, made by putting other elements into a known structure and scaling its cell"}, "values": {"refractive_index_at_long_wavelengths": 1.81, "electronic_permittivity": 3.28, "refractive_index_at_589_nm": 1.85, "refractive_index_at_589_nm_by_polarisation": {"along b": 1.81, "at 16° from c": 1.84, "at 18° from a": 1.9}, "birefringence_at_long_wavelengths": 0.084, "birefringence_at_589_nm": 0.094, "abbe_number": null, "onset_of_direct_absorption_at_1_per_μm_eV": 3.52, "onset_above_band_gap_eV": 1.65, "onset_of_direct_absorption_at_10_per_μm_eV": 4.15, "direct_absorption_at_589_nm_per_μm": 0.062, "efficiency_of_an_ideal_solar_cell_0.5_μm_thick_by_direct_absorption_percent": 1.5}, "ground_state": {"method": "r²SCAN+U", "program": "dft", "energy_above_hull_meV_per_atom": 5, "magnetic_order": "antiferromagnetic"}, "notes_on_the_results": {"notes": ["Every transition is moved down by 0.19 eV, which makes the least direct gap 1.88 eV, as in HSE06. That is also its band gap.", "The transition across r²SCAN+U's least direct gap is forbidden or nearly so: its Kane energy 2|p|²/m is under 0.01 eV. No transition at that point up to 3.0 eV higher has a mean Kane energy of 1 eV.", "Direct absorption that is under 1 per μm, but can still matter in a thick piece, begins at the least direct gap of 1.88 eV.", "The polarisations' onsets lie close together: their spread, from where one reaches 1 per μm to where all do, is 0.08 eV.", "Up to 9 eV, the mean ε₂, smoothed, has peaks of 1.5 at 4.6 eV, 1.6 at 5.6 eV and 2.9 at 8.7 eV.", "Light of 589 nm lies above the direct gap, so the index there is the real part of a complex one, which we haven't tested and which can change fast with the wavelength. The mean index rises by 0.0298 from 656 to 486 nm, for an Abbe number of 28.5, which doesn't count, since the crystal absorbs at or near those wavelengths.", "Sunlight (AM1.5G) offers 17.6 mA/cm² above the band gap of 1.87 eV, of which a film 500 nm thick on a mirror, with no reflection at its front, absorbs 1.1. With only the radiative loss of a perfect absorber with that gap, a film's efficiency would be 1.5%.", "HSE06 can hold up moments and open a false gap in a compound of a 4d or 5d metal that is really a metal, as many ruthenates and molybdates are.", "The remaining notes are on the crystal's structure and ground state.", "The lowest calculated mixture of competing phases rests on the fitted energy of W, with which that metal's compounds are usually off by 0.1 eV for each of its atoms, and seldom by over 0.3. Alloys and other metal-rich compounds of W are left out in r²SCAN+U, and one of them might lower the mixture."]}, "run_times": {"this_property": ["HSE06 single point (24 atoms, 32 k-points, spin-polarised): 45 s on 16 vCPUs (AMD EPYC).", "PBEsol+U single point, 2 runs (24 atoms, 12 k-points, spin-polarised): 10 to 11 s each on 4 vCPUs (AMD EPYC).", "PBEsol+U search for the lowest filling of the orbitals (24 atoms, 12 k-points, spin-polarised, light settings): 55 s on 4 vCPUs (AMD EPYC).", "HSE06 single point (24 atoms, 32 k-points, spin-polarised): 5.8 min on 16 vCPUs (AMD EPYC).", "r²SCAN+U single point with independent-particle optics, 2 runs (24 atoms, 144 k-points, spin-polarised): 50 s (1 k-point for the optics, 54 empty bands) and 54 min (88 empty bands) on 16 vCPUs (AMD EPYC).", "Together these used 16 vCPU-hours."]}}